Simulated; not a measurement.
{"title": "H₂O breaking the Si–N back bond of (*N)₃Si(OH), with a neighbouring group of the surface as the proton's relay, on amorphous Si₃N₄ with 4.3 NH₂ and 4.3 NH per nm², at site 3", "sort": "cleavage of a back bond", "process": "chemical etching, by neutral molecules or atoms in a vacuum, with no ions, light or solvent", "equation": "(*N)₃Si(OH) + H₂O(g) → (*N)₂Si(OH)₂ + *NH", "notation": "A star marks an atom that is bound to the rest of the solid, a dot a dangling bond, and (g) one molecule or atom in the gas.", "surface": "amorphous Si₃N₄ with 4.3 NH₂ and 4.3 NH per nm². On the reacting Si atom, OH took the place of NH₂. The values are those of this slab's site 3 alone, and a glass's other sites can differ widely, even with the same formula.", "molecules": ["H₂O, water"], "series": [{"series": "A molecule breaks one of a surface atom's bonds (the etchant: H₂O; the surface: amorphous Si₃N₄ with 4.3 NH₂ and 4.3 NH per nm²; the site: 3; the bond: to *N (a back bond); the atom's end groups: (OH); the atom's bonds to the solid: 3)", "what_changes": "the proton's relay", "here": "a group of the surface"}, {"series": "A molecule breaks one of a surface atom's bonds (the etchant: H₂O; the proton's relay: a group of the surface; the atom's end groups: (OH); the atom's bonds to the solid: 3; the kind of bond: one to the solid)", "what_changes": "the surface and its site, and where an atom has unlike bonds the one that breaks", "here": "amorphous Si₃N₄ with 4.3 NH₂ and 4.3 NH per nm²; site 3; (*N)₃Si(OH); bond to *N (a back bond)"}, {"series": "A molecule breaks one of a surface atom's bonds (the etchant: H₂O; the proton's relay: a group of the surface; the surface: amorphous Si₃N₄ with 4.3 NH₂ and 4.3 NH per nm²; the site: 3; the atom's end groups at first: (OH); the kind of bond: one to the solid; the earlier steps' gas: H₂O)", "what_changes": "the number of earlier steps on that atom", "here": "0, (*N)₃Si(OH), bond to *N (a back bond)"}], "method": {"slab": "The slab was cut from a glass that learned NEP potentials quenched from the melt, and that r²SCAN+rVV10 relaxed to zero stress. Its lower part is held, and the cut bonds there are capped with H. The learned PET-MAD-S 1.6 annealed both the glass and the slab's top, and r²SCAN+rVV10 then chose among several forms. For this record DFT relaxed all but the 39 held atoms of the slab's 104 (Si₃₁N₄₅H₂₇O), in a periodic cell of 10.73 by 10.87 Å at 87° (1.16 nm²) that is 22.5 Å high. The cell's sides and the held atoms' places were set beforehand, with our DFT code, another plane-wave PAW code.", "dft": "Plane-wave PAW DFT in VASP 6.6.1, with a cutoff of 500 eV, the Γ point alone, Gaussian smearing of 0.01 eV and a dipole correction. Each gas is one molecule in a box, at the same cutoff. The PAW datasets are VASP's H_GW, N_GW_new, O_GW_new and Si, whose projectors are applied in real space on slabs. Structures were converged on r²SCAN+rVV10's own forces, to 0.03 eV/Å unless a doubt says otherwise, by our optimiser, in which a learned potential only chooses the next point. Each energy is then a single point from a fresh start, with its total moment held at a whole number. Where a closed shell on a slab had orbitals that polarise easily, or a narrow gap, a start with opposed moments was tried too, and a triplet if that won, if the gap was narrow or, in r²SCAN+rVV10, if one atom had filled and empty levels close together. A molecule with a small gap was tried at other total moments. Other methods began from r²SCAN+rVV10's moments, and on a slab kept an open shell's total. The lowest state is given, and that search can miss a lower one. The values in HSE06-D3(BJ), rev-vdW-DF2 and RPBE are such single points on r²SCAN+rVV10's structures, and not those methods' own minima or saddles. RPBE has no dispersion term, so can put a state that dispersion binds, as it does a large adsorbed molecule, far too high. The values on a finer k-mesh are single points on the same structures. Short launches in RPBE start each run, seed its spins, and print the charges of r²SCAN+rVV10's orbitals, which they then hold still. Their energies and forces, of which VASP can warn, aren't used. HSE06's exact exchange is on VASP's coarser grid (PRECFOCK = Fast), which by an estimate puts about 1% of such cases off by 0.02 to 0.05 eV, or over 10% of a small value.", "search": "Paths were searched with the potential PET-MAD (PET-MAD-S 1.6, learned from r²SCAN without spin), with D3(BJ) added. From 5 choices of reacting atoms it relaxed 174 poses with the bonds half made, tried to climb from 24 of them to saddles, and drove the bonds from 16 other starts, and found 24 paths, repeats included. 3 of the lowest paths were then tried in DFT. The record gives one that runs downhill from the gas if there is one, and otherwise the lowest, preferring those without side reactions. Each saddle has a negative curvature in DFT, and was followed down on both sides. A lower path, or another reaction altogether, may exist. Any barrier between the gas and the path's start wasn't searched for in DFT. Beside those counts, a second search from 37 new starts, with another learned potential, offered DFT no further path. The lowest product was also sought by a second search, from new starts. Paths were only sought at the bonds that have a relay nearby, but products at any of the site's like bonds. DFT also relaxed an adsorbed form that an earlier search had met on this surface, for this step or another. That gave the adsorbed complex.", "zero_point_terms": "They are harmonic, from the vibrations of 14 atoms at and around the reacting bonds, with all the others held. DFT's are from central differences of 0.03 Å, which soften the turning of an X–H, so that a free H₂'s or HF's reads up to about 200i cm⁻¹. "}, "known_errors": ["Where 17 saddles from the same search were set against experiments, mostly for small molecules on silicon and metals, r²SCAN+rVV10's energy from the gas was off by 0.38 eV on average (70% of their mean size), and too low in 16. Against seven measured activation energies of eliminations from silanes, halodisilanes and germanes in the gas, r²SCAN+rVV10 with zero-point terms was off by 0.18 eV on average (8%), and missed our mark on the changes between like reactions (0.28 eV off, or about 100% of their mean size). On those molecules ωB97M-V (7%) and CCSD(T) (5%) met our marks. The highest step of one atom's removal didn't predict the measured activation energies of eight whole etches of Si and SiO₂, and missed our mark. Three of those, all by halogens or their atoms, had a stage for which no path to a stable product was found, and the other five were off by 0.8 eV on average (about 80%). These checks, and any counts of repeated searches, are from calculations in our DFT code, another code. The quickest 26 of 28 steps that were searched afresh in both codes had the same sort of outcome, though in one a search found only a part of the path. Their r²SCAN+rVV10 barriers and other energies differed by a mean 0.018 eV (under 2%), and by at most 0.05 eV but for two reaction energies (0.13 and 0.28 eV), whose searches probably found different products. The other 2 weren't compared.", "In a random 44 steps with a whole barrier, a harder search from another seed moved that by a mean 0.04 eV (3%), and lowered no highest saddle by over 0.05 eV, but in two it found only a barrier 0.3 or 0.5 eV (5 or 48%) higher. Of eight with a partial or stray path, it lowered one by 1.05 eV (75% of those barriers' mean). Of 11 with no barrier, it gave a saddle in one. ", "Energies are electronic ones, extrapolated to no smearing, with no zero-point, thermal or entropy terms and no spin–orbit coupling. They hold for this slab and coverage, and the slab's size wasn't varied for this case."], "doubts": ["This is one patch of 1.2 nm² of one glass, whose sites differ from each other and from other patches'. Its top has tetrahedra that share an edge, which may be unusually reactive."], "reacting_bonds": {"mechanism_searched": "The reacting Si atom gains OH, and the N atom from which it parts gains H. The proton goes by way of a neighbouring group of the surface, which takes it and gives up one of its own.", "site_and_mechanism": "by a relay", "bonds_to_form": ["Si63–O105", "N91–H106", "N53–H93"], "bonds_to_break": ["O105–H106", "N91–H93", "Si63–N53"]}, "outcome": "Two saddles were found on the path.", "values": [{"quantity": "barrier", "definition": "The energy of saddle 2 less that of the adsorbed complex. It's the path's largest rise from a minimum to a later saddle. The path itself starts 0.22 eV above the latter, and no barrier between those two was calculated.", "eV": {"r²SCAN+rVV10": 2.26, "HSE06-D3(BJ)": 2.34, "rev-vdW-DF2": 2.24, "RPBE": 2.4, "r²SCAN+rVV10 on a finer k-mesh": 2.27}, "agreement": "The slab's 3 methods with dispersion span 0.10 eV, or 4% of r²SCAN+rVV10's value.", "zero_point_term_to_add_eV": {"r²SCAN+rVV10": -0.09}}, {"quantity": "saddle's energy from the gas", "definition": "The energy of saddle 2 less that of the reactants apart. It's negative where the saddle lies below the gas's level.", "eV": {"r²SCAN+rVV10": 1.57, "HSE06-D3(BJ)": 1.69, "rev-vdW-DF2": 1.63, "RPBE": 2.2, "r²SCAN+rVV10 on a finer k-mesh": 1.58}, "agreement": "The slab's 3 methods with dispersion agree on the sign, and span 0.12 eV, or 8% of r²SCAN+rVV10's value. RPBE, without dispersion, has the same sign as r²SCAN+rVV10.", "zero_point_term_to_add_eV": {"r²SCAN+rVV10": 0.01}}, {"quantity": "reverse barrier", "definition": "The energy of saddle 2 less that of the path's end. It's the largest such rise on the way back from the path's end.", "eV": {"r²SCAN+rVV10": 2.29, "HSE06-D3(BJ)": 2.28, "rev-vdW-DF2": 2.18, "RPBE": 2.18, "r²SCAN+rVV10 on a finer k-mesh": 2.29}, "agreement": "The slab's 3 methods with dispersion span 0.11 eV, or 5% of r²SCAN+rVV10's value.", "zero_point_term_to_add_eV": {"r²SCAN+rVV10": -0.1}}, {"quantity": "adsorption energy", "definition": "The energy of the adsorbed complex less that of the reactants apart. It's negative where the gas binds, before it reacts. Only places near the reacting sites were searched.", "eV": {"r²SCAN+rVV10": -0.69, "HSE06-D3(BJ)": -0.65, "rev-vdW-DF2": -0.62, "RPBE": -0.2, "r²SCAN+rVV10 on a finer k-mesh": -0.68}, "agreement": "The slab's 3 methods with dispersion agree on the sign, and span 0.07 eV, or 10% of r²SCAN+rVV10's value. RPBE, without dispersion, has the same sign as r²SCAN+rVV10.", "zero_point_term_to_add_eV": {"r²SCAN+rVV10": 0.1}}, {"quantity": "reaction energy", "definition": "The energy of the path's end less that of the reactants apart. It's negative where the step releases energy. The product is the minimum in which this path ends, and may not be the lowest.", "eV": {"r²SCAN+rVV10": -0.72, "HSE06-D3(BJ)": -0.59, "rev-vdW-DF2": -0.56, "RPBE": 0.02, "r²SCAN+rVV10 on a finer k-mesh": -0.71}, "agreement": "The slab's 3 methods with dispersion agree on the sign, and span 0.16 eV, or 22% of r²SCAN+rVV10's value.", "zero_point_term_to_add_eV": {"r²SCAN+rVV10": 0.11}}, {"quantity": "reaction energy to the lowest product found", "definition": "The same equation's energy, to the lowest product of a separate search over sites and conformers, which a learned potential proposed and DFT relaxed. No path to that product was calculated. This case's series take this value. Its route or site: by a relay. In it N53 is bonded to H93, Si47 and Si61; Si63 is bonded to O105, O103, N66 and N45; N91 is bonded to H92, H106 and Si61; H93 is bonded to N53; O105 is bonded to H107 and Si63; H106 is bonded to N91.", "eV": {"r²SCAN+rVV10": -0.81, "HSE06-D3(BJ)": -0.68, "rev-vdW-DF2": -0.64, "RPBE": -0.08, "r²SCAN+rVV10 on a finer k-mesh": -0.81}, "agreement": "The slab's 3 methods with dispersion agree on the sign, and span 0.17 eV, or 21% of r²SCAN+rVV10's value. RPBE, without dispersion, has the same sign as r²SCAN+rVV10."}], "rate_constants": {"about": "log₁₀ of rates in s⁻¹ over one saddle at one site, by harmonic transition-state theory. Each takes its method's energies, and r²SCAN+rVV10's quantum vibrations of the atoms that the zero-point terms cover, with those under 50 cm⁻¹ raised to that. The spread is that of the methods with dispersion. It isn't the whole error, since tunnelling, other paths, anharmonic motion and the other atoms' entropy are left out. None is given where a barrier is too low for the theory, or from a molecule that the method binds by under 3kT. They haven't been checked against measurements, and aren't rates of growth or etching.", "tables": [{"of": "From the gas over saddle 2. It's for a free site and an ideal gas at 1 Torr, and holds while adsorbed molecules mostly desorb again. None is given where they would mostly fill the site.", "rates": [{"celsius": 25, "log10_per_second": {"r²SCAN+rVV10": null, "HSE06-D3(BJ)": -26.5, "rev-vdW-DF2": -25.4, "RPBE": -35.1}}, {"celsius": 250, "log10_per_second": {"r²SCAN+rVV10": -13.3, "HSE06-D3(BJ)": -14.4, "rev-vdW-DF2": -13.7, "RPBE": -19.3}, "spread_in_decades": 1.1}, {"celsius": 600, "log10_per_second": {"r²SCAN+rVV10": -7.2, "HSE06-D3(BJ)": -7.8, "rev-vdW-DF2": -7.4, "RPBE": -10.8}, "spread_in_decades": 0.6}]}, {"of": "From the adsorbed complex over saddle 2. The molecule can desorb instead, so this doesn't rank gases by how readily they react.", "rates": [{"celsius": 25, "log10_per_second": {"r²SCAN+rVV10": -24.7, "HSE06-D3(BJ)": -26.0, "rev-vdW-DF2": -24.4, "RPBE": -27.0}, "spread_in_decades": 1.6}, {"celsius": 250, "log10_per_second": {"r²SCAN+rVV10": -8.9, "HSE06-D3(BJ)": -9.7, "rev-vdW-DF2": -8.8, "RPBE": null}, "spread_in_decades": 0.9}, {"celsius": 600, "log10_per_second": {"r²SCAN+rVV10": -0.6, "HSE06-D3(BJ)": -1.1, "rev-vdW-DF2": -0.5, "RPBE": null}, "spread_in_decades": 0.6}]}, {"of": "Backwards from the path's end over saddle 2.", "rates": [{"celsius": 25, "log10_per_second": {"r²SCAN+rVV10": -24.6, "HSE06-D3(BJ)": -24.4, "rev-vdW-DF2": -22.8, "RPBE": -22.7}, "spread_in_decades": 1.8}, {"celsius": 250, "log10_per_second": {"r²SCAN+rVV10": -8.6, "HSE06-D3(BJ)": -8.5, "rev-vdW-DF2": -7.6, "RPBE": -7.5}, "spread_in_decades": 1.0}, {"celsius": 600, "log10_per_second": {"r²SCAN+rVV10": -0.1, "HSE06-D3(BJ)": 0.0, "rev-vdW-DF2": 0.5, "RPBE": 0.5}, "spread_in_decades": 0.6}]}]}, "notes": ["Where two minima follow each other on the path, the saddle between them wasn't located. They can differ in conformation or in bonding."], "states": {"about": "All of these are r²SCAN+rVV10's, unless a key names another method. An atom's number is its place in the cell, and a bonded neighbour is any atom within about 1.3 times the sum of the covalent radii, which at a saddle can be a mere contact. Energies count from the surface before the step, with any arriving gas far away. An imaginary wavenumber is from DFT's curvature along a direction that the optimiser's model gave, so its size is roughly a lower limit. Stiff vibrations are the harmonic ones above 1300 cm⁻¹, of the atoms around the reacting bonds alone. A slab's gap and edges are those of the whole thin slab at its k-points, surface states and underside included, so they aren't the material's own. Where a molecule has no bound empty level, its LUMO is a state of its box. The dipole is the whole cell's, and is positive where its positive end is on top. Bader's charges are from VASP's smooth valence density, in basins that critic2 found, and in tests lay up to 0.23 e from those of our DFT code (about 6% of Si's, and 10% of H's). ", "in_order": [{"state": "the surface before the step", "is": "a minimum", "lengths_Å": {"N53–H93": 2.76, "N91–H93": 1.02, "Si63–N53": 1.75}, "stiff_vibrations_per_cm": [1592, 3423, 3503, 3768], "bonded_neighbours_Å": {"N53": "Si47 1.74, Si63 1.75, Si61 1.79", "Si63": "O103 1.65, N66 1.74, N53 1.75, N45 1.77", "N91": "H92 1.02, H93 1.02, Si61 1.74", "H93": "N91 1.02"}, "bader_charges_e": {"N53": -2.3, "Si63": 3.11, "N91": -1.65, "H93": 0.47}, "gap_eV": {"r²SCAN+rVV10": 3.82, "HSE06-D3(BJ)": 4.47}, "band_edges_from_the_vacuum_eV": {"r²SCAN+rVV10": {"highest_filled": -4.68, "lowest_empty": -0.86}, "HSE06-D3(BJ)": {"highest_filled": -5.33, "lowest_empty": -0.86}}, "dipole_e_Å": 0.37}, {"state": "the arriving gas", "is": "a molecule of H₂O", "lengths_Å": {"O105–H106": 0.96}, "stiff_vibrations_per_cm": [1629, 3778, 3882], "bonded_neighbours_Å": {"O105": "H106 0.96, H107 0.96", "H106": "O105 0.96"}, "bader_charges_e": {"O105": -1.25, "H106": 0.62}, "homo_lumo_gap_eV": {"r²SCAN+rVV10": 7.19, "HSE06-D3(BJ)": 7.95}}, {"state": "the adsorbed complex", "is": "a minimum off the path, the lowest that was found with the gas whole, which may lie at another site", "energy_eV": -0.69, "lengths_Å": {"O105–H106": 0.97, "H107–N57": 2.04, "H106–O103": 2.02}, "stiff_vibrations_per_cm": [1584, 1687, 3471, 3534, 3553, 3627, 3663], "bonded_neighbours_Å": {"N57": "Si42 1.76, Si52 1.77, Si69 1.79", "O103": "H104 0.97, Si63 1.67", "O105": "H106 0.97, H107 0.98", "H106": "O105 0.97", "H107": "O105 0.98"}, "bader_charges_e": {"N57": -2.28, "O103": -1.45, "O105": -1.31, "H106": 0.64, "H107": 0.62, "sum over the atoms from the gas": -0.05}, "gap_eV": {"r²SCAN+rVV10": 3.91, "HSE06-D3(BJ)": 4.63}, "dipole_e_Å": 0.22}, {"state": "the path's start", "is": "a minimum", "energy_eV": -0.47, "lengths_Å": {"Si63–O105": 4.04, "N91–H106": 2.13, "N53–H93": 2.9, "O105–H106": 0.97, "N91–H93": 1.03, "Si63–N53": 1.75}}, {"state": "saddle 1", "is": "a saddle", "energy_eV": 0.97, "lengths_Å": {"Si63–O105": 2.16, "N91–H106": 1.61, "N53–H93": 3.32, "O105–H106": 1.02, "N91–H93": 1.03, "Si63–N53": 1.83}, "angles_deg": {"H106–O105–Si63": 116, "N53–Si63–O105": 79, "O105–H106–N91": 159, "H93–N91–H106": 84, "N91–H93–N53": 53, "Si63–N53–H93": 91}, "stiff_vibrations_per_cm": [1558, 1601, 2719, 3302, 3411, 3685, 3803], "bonded_neighbours_Å": {"N53": "Si47 1.73, Si61 1.81, Si63 1.83", "Si63": "O103 1.71, O105 2.16, N66 1.78, N53 1.83, N45 1.84", "N91": "H92 1.02, H93 1.03, Si61 1.75", "H93": "N91 1.03", "O105": "H107 0.96, H106 1.02, Si63 2.16", "H106": "O105 1.02"}, "bader_charges_e": {"N53": -2.27, "Si63": 3.09, "N91": -1.73, "H93": 0.48, "O105": -1.36, "H106": 0.65, "sum over the atoms from the gas": -0.06}, "gap_eV": {"r²SCAN+rVV10": 3.6, "HSE06-D3(BJ)": 4.29}, "dipole_e_Å": 0.46}, {"state": "intermediate 1", "is": "a minimum", "energy_eV": 0.44, "lengths_Å": {"Si63–O105": 1.72, "N91–H106": 1.02, "N53–H93": 3.28, "O105–H106": 2.02, "N91–H93": 1.06, "Si63–N53": 2.02}}, {"state": "intermediate 2", "is": "a minimum", "energy_eV": 0.44, "lengths_Å": {"Si63–O105": 1.72, "N91–H106": 1.04, "N53–H93": 2.66, "O105–H106": 3.7, "N91–H93": 1.02, "Si63–N53": 2.02}}, {"state": "saddle 2", "is": "a saddle", "energy_eV": 1.57, "lengths_Å": {"Si63–O105": 1.65, "N91–H106": 1.02, "N53–H93": 1.43, "O105–H106": 3.85, "N91–H93": 1.28, "Si63–N53": 2.8}, "angles_deg": {"H106–O105–Si63": 124, "N53–Si63–O105": 67, "O105–H106–N91": 34, "H93–N91–H106": 131, "N91–H93–N53": 131, "Si63–N53–H93": 87}, "imaginary_wavenumber_per_cm": 1505, "stiff_vibrations_per_cm": [1388, 1585, 1904, 3159, 3432, 3724, 3783], "bonded_neighbours_Å": {"N53": "Si47 1.68, Si61 1.69", "Si63": "O105 1.65, O103 1.70, N66 1.74, N45 1.77", "N91": "H106 1.02, H92 1.03, H93 1.28, Si61 1.80", "H93": "N91 1.28, Si61 1.81", "O105": "H107 0.96, Si63 1.65", "H106": "N91 1.02"}, "bader_charges_e": {"N53": -2.11, "Si63": 3.14, "N91": -1.63, "H93": 0.47, "O105": -1.44, "H106": 0.49, "sum over the atoms from the gas": -0.33}, "gap_eV": {"r²SCAN+rVV10": 3.67, "HSE06-D3(BJ)": 4.29}, "dipole_e_Å": 0.46, "other_bonds_since_the_reactants": "Si61–H93 formed"}, {"state": "the path's end", "is": "a minimum", "energy_eV": -0.72, "lengths_Å": {"Si63–O105": 1.64, "N91–H106": 1.01, "N53–H93": 1.02, "O105–H106": 4.09, "N91–H93": 3.56, "Si63–N53": 3.08}, "stiff_vibrations_per_cm": [1578, 3488, 3496, 3546, 3575, 3777], "bonded_neighbours_Å": {"N53": "H93 1.02, Si47 1.72, Si61 1.73", "Si63": "O105 1.64, O103 1.67, N66 1.74, N45 1.77", "N91": "H92 1.01, H106 1.01, Si61 1.73", "H93": "N53 1.02", "O105": "H107 0.98, Si63 1.64", "H106": "N91 1.01"}, "bader_charges_e": {"N53": -1.97, "Si63": 3.15, "N91": -1.63, "H93": 0.44, "O105": -1.49, "H106": 0.43, "sum over the atoms from the gas": -0.4}, "gap_eV": {"r²SCAN+rVV10": 3.88, "HSE06-D3(BJ)": 4.52}, "dipole_e_Å": 0.32}]}, "structures": {"about": "Positions in Å of the reacting groups and the atoms that hold them, with the vacuum along +z. The minima and saddles are r²SCAN+rVV10's. The slab is periodic in its plane, so two bonded atoms may be printed a cell apart.", "the path's start": "N45 13.03 5.35 11.27; Si47 10.02 5.75 11.45; N53 10.51 4.12 11.88; Si61 9.42 2.76 12.30; Si63 12.18 4.27 12.38; N66 12.95 2.72 12.59; N91 9.02 3.04 13.98; H92 8.48 2.26 14.35; H93 9.93 2.96 14.47; O103 12.23 5.02 13.87; O105 9.79 5.60 15.35; H106 9.30 4.78 15.19; H107 10.65 5.41 14.94", "saddle 1": "N45 12.96 5.35 11.19; Si47 10.06 5.72 11.45; N53 10.59 4.13 11.88; Si61 9.47 2.77 12.29; Si63 12.27 4.36 12.58; N66 12.93 2.71 12.70; N91 9.09 3.01 13.99; H92 8.12 2.89 14.29; H93 9.67 2.36 14.54; O103 13.30 5.11 13.72; O105 11.05 4.66 14.34; H106 10.20 4.10 14.40; H107 11.60 4.57 15.13", "saddle 2": "N45 13.11 5.38 11.40; Si47 10.04 5.71 11.46; N53 10.30 4.10 11.86; Si61 9.41 2.68 12.14; Si63 12.87 4.50 12.91; N66 13.07 2.78 12.73; N91 9.19 3.19 13.86; H92 9.89 2.74 14.48; H93 9.83 4.08 13.21; O103 14.20 4.96 13.85; O105 11.67 4.96 13.96; H106 8.27 3.20 14.29; H107 12.10 5.26 14.77", "the path's end": "N45 13.13 5.38 11.43; Si47 10.06 5.73 11.44; N53 10.29 4.03 11.61; Si61 9.34 2.73 12.25; Si63 13.01 4.51 12.97; N66 13.12 2.79 12.70; N91 8.93 3.24 13.86; H92 9.77 3.50 14.37; H93 10.99 3.68 10.98; O103 14.35 4.91 13.88; O105 11.75 4.91 13.93; H106 8.43 2.56 14.42; H107 11.59 4.15 14.53"}, "run_times": ["relaxations with the learned potential PET-MAD and D3(BJ) (104 atoms): 175 s on 8 vCPUs (AMD EPYC).", "r²SCAN+rVV10 relaxation in VASP, with the learned potential PET-MAD choosing the steps, 2 runs (104 atoms): 338 to 339 s each on 16 vCPUs (AMD EPYC).", "r²SCAN+rVV10 single point in VASP, after a rough start in RPBE, 28 runs (104 to 107 atoms): 148 to 364 s each on 32 vCPUs (AMD EPYC, Intel Xeon).", "search for the lowest product with the learned potential PET-MAD and D3(BJ), 2 runs (107 atoms): 840 to 845 s each on 16 vCPUs (AMD EPYC).", "search for the step's paths with the learned potential PET-MAD and D3(BJ) (107 atoms): 9,078 s on 16 vCPUs (AMD EPYC).", "starts for a second search with the learned potential PET-MAD and D3(BJ) (107 atoms): 519 s on 8 vCPUs (AMD EPYC).", "searches for saddles and their ends with a learned potential, and not DFT (107 atoms): 181 s on one shared H100.", "r²SCAN+rVV10 relaxation in VASP, with the learned potential PET-MAD choosing the steps, 14 runs (104 to 107 atoms): 194 to 1,491 s each on 32 vCPUs (AMD EPYC, Intel Xeon).", "r²SCAN+rVV10 relaxation of a molecule in VASP, with the learned potential PET-MAD choosing the steps (3 atoms): 79 s on 8 vCPUs (AMD EPYC).", "r²SCAN+rVV10 single point of a molecule in VASP, after a rough start in RPBE, 2 runs (3 atoms): 53 to 91 s each on 8 vCPUs (AMD EPYC, Intel Xeon).", "r²SCAN+rVV10 search for saddles and their ends in VASP, with the learned potential PET-MAD choosing the steps (107 atoms): 3,442 s on 32 vCPUs (AMD EPYC).", "first guesses at the step's saddles with the learned potential PET-MAD and D3(BJ) (107 atoms): 453 s on 16 vCPUs (AMD EPYC).", "relaxations with a learned potential, and not DFT (107 atoms): 90 s on one shared H100.", "checks of the proposed structures with the learned potential PET-MAD and D3(BJ) (107 atoms): 28 s on 8 vCPUs (Intel Xeon).", "rev-vdW-DF2 single point in VASP, after a rough start in RPBE, 6 runs (104 to 107 atoms): 91 to 153 s each on 16 vCPUs (AMD EPYC, Intel Xeon).", "RPBE single point in VASP, after a rough start in RPBE, 6 runs (104 to 107 atoms): 59 to 115 s each on 16 vCPUs (AMD EPYC, Intel Xeon).", "HSE06-D3(BJ) single point in VASP, after a rough start in RPBE, 6 runs (104 to 107 atoms): 169 to 664 s each on 32 vCPUs (AMD EPYC).", "rev-vdW-DF2 single point of a molecule in VASP, after a rough start in RPBE (3 atoms): 38 s on 8 vCPUs (Intel Xeon).", "RPBE single point of a molecule in VASP, after a rough start in RPBE (3 atoms): 19 s on 8 vCPUs (Intel Xeon).", "HSE06-D3(BJ) single point of a molecule in VASP, after a rough start in RPBE (3 atoms): 25 s on 8 vCPUs (Intel Xeon).", "r²SCAN+rVV10 force constants by finite differences in VASP, 5 runs (104 to 107 atoms): 3,883 to 6,347 s each on 32 vCPUs (AMD EPYC, Intel Xeon).", "r²SCAN+rVV10 force constants by finite differences in VASP (3 atoms): 425 s on 8 vCPUs (Intel Xeon)."]}